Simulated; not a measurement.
{"formula": "CaPtAl4", "space_group": "Pmma", "property": "electric field gradients and quadrupole couplings", "method": {"name": "r²SCAN", "program": "dft", "known_error": "These runs use's own PAW data, which differ from the ground state's."}, "notes": ["The gradients are for atoms at rest. Vzz is the tensor's principal value of largest size. A coupling is the size of eQVzz/h, for the isotope's tabulated quadrupole moment Q (Stone, IAEA, INDC(NDS)-0833, 2021). A site's number counts its element's sites in the structure's order.", "Spin–orbit coupling is left out, which can move the gradients at and beside Pt. In our tests it moved some heavy elements' by next to nothing, and Bi's in Bi₂Se₃ by over half.", "We haven't compared a gradient at Pt with measurement, so the known error doesn't cover it."], "caution": "Some of these results are doubtful; see the notes after them.", "values": {"sites": {"Ca": {"Vzz_1e21_V_per_m2": -2.36, "asymmetry": 0.94, "isotope": "43Ca", "quadrupole_coupling_size_MHz": 2.33, "highest_NQR_line_MHz": 0.452}, "Pt": {"Vzz_1e21_V_per_m2": -11.2, "asymmetry": 0.25, "Vzz_axis": "along b"}, "Al1": {"Vzz_1e21_V_per_m2": -5.03, "asymmetry": 0.08, "isotope": "27Al", "quadrupole_coupling_size_MHz": 17.8, "highest_NQR_line_MHz": 5.34}, "Al2": {"Vzz_1e21_V_per_m2": 0.32, "asymmetry": 0.07, "isotope": "27Al", "quadrupole_coupling_size_MHz": 1.12, "highest_NQR_line_MHz": 0.337}, "Al3": {"Vzz_1e21_V_per_m2": 1.39, "asymmetry": 0.44, "isotope": "27Al", "quadrupole_coupling_size_MHz": 4.92, "highest_NQR_line_MHz": 1.43}}}, "structure": {"cell": {"a": 7.83, "b": 4.103, "c": 6.979}, "sites": [["Ca", "2e", 0.25, 0, 0.3842], ["Pt", "2e", 0.25, 0, 0.8027], ["Al", "2a", 0, 0, 0], ["Al", "2f", 0.25, 0.5, 0.0531], ["Al", "4j", 0.0614, 0.5, 0.6967]], "relaxed_in": "r²SCAN", "starting_structure": "a calculated one from the Alexandria database"}, "ground_state": {"method": "r²SCAN", "program": "dft", "energy_above_hull_meV_per_atom": 88, "magnetic_order": "none"}, "notes_on_the_results": {"notes": ["By Löwdin's projections in the DFT code, Pt's d orbitals hold 8.99 electrons, and dxy + dx²−y² − (dxz + dyz)/2 − dz² is +0.03, with z along the axis of Vzz. These counts move charge from anions to cations, so they compare only between sites with like neighbours, and to about 0.03 electron. A positive imbalance makes Vzz more positive, but uneven p orbitals, which aren't counted, often outweigh it.", "The gradient at Pt is what is left of large parts that cancel.", "At Ca, Al1, Al2 and Al3, a coarser mesh of k-points may change the gradient by up to a quarter, or by 0.04 × 10²¹ V/m² where it is small.", "Where the asymmetry is near 1, Vzz's sign and axis say little."]}, "run_times": {"this_property": ["r²SCAN single point with electric field gradients (12 atoms, 840 k-points): 31 s on 4 vCPUs (Intel Xeon).", "r²SCAN single point with electric field gradients on a coarser k-mesh as a check (12 atoms, 400 k-points): 35 s on 4 vCPUs (Intel Xeon).", "r²SCAN single point (12 atoms, 400 k-points): 10 s on 16 vCPUs (Intel Xeon).", "Together these used 7.1 vCPU-minutes."]}}